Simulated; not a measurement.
{"formula": "Sb2O3", "space_group": "Pccn", "property": "surface energy and band edges", "of": {"face": "(0 1 0)", "termination": "O, with Sb at 0.85 Å beneath it as cut"}, "method": {"name": "r²SCAN on a slab, with HSE06 for the band edges that are marked so", "program": "dft", "known_error": "In our tests on ten faces, ionisation energies were on average 0.4 eV off in HSE06 and 0.8 in r²SCAN, and up to 1.1 and 1.7 too low (MgO), and seven faces' affinities 0.3 and 0.4 eV off on average, and up to 0.9 and 1.2; the surface energy is untested."}, "notes": ["The band edges are the crystal's own, and leave out the face's states in the gap.", "The cut breaks 14.6 Sb–O (2.55 Å) bonds per nm², for the two new faces together.", "The slab is bare and stoichiometric. A learned potential (PET-OMat) chose its cut and starting positions, from which r²SCAN relaxed it, with its middle held. A reconstruction may have been missed.", "The values leave out spin–orbit coupling.", "The remaining notes are on the crystal's structure and ground state.", "The gap in r²SCAN is typically 20 to 30% too narrow, by our tests."], "caution": "The crystal's structure or ground state is in some doubt; see the notes after the results.", "values": {"surface_energy_J_per_m2": 0.3, "ionisation_energy_eV": 6.1, "electron_affinity_eV": 3.44, "ionisation_energy_hse06_eV": 6.47, "electron_affinity_hse06_eV": 3.27, "gap_at_face_eV": 2.55, "empty_surface_states_below_conduction_bottom_eV": 0.11, "tensile_surface_stress_averaged_over_directions_N_per_m": -0.4, "outer_atoms_move_out_from_slab_middle_A": {"O": -0.01}}, "structure": {"cell": {"a": 5.029, "b": 12.519, "c": 5.438}, "sites": [["Sb", "8e", 0.0465, 0.1274, 0.1786], ["O", "4c", 0.25, 0.25, 0.5247], ["O", "8e", 0.152, 0.0592, 0.8567]], "relaxed_in": "r²SCAN", "starting_structure": "a measured one from the Crystallography Open Database", "slab": {"atoms": 40, "thickness_A": 25.0, "surface_cell": {"a": 5.03, "b": 5.44, "gamma": 90.0}}}, "ground_state": {"method": "r²SCAN", "program": "dft", "energy_above_hull_meV_per_atom": 0, "magnetic_order": "none"}, "notes_on_the_results": {"notes": ["The remaining notes are on the crystal's structure and ground state.", "The crystal's relaxation moved far from the starting structure."]}, "run_times": {"this_property": ["The learned potential PET-OMat, first guess at the structure, which DFT may not use (20 atoms): 10 s on 4 vCPUs (AMD EPYC).", "The learned potential PET-OMat, screening and relaxations of candidate slabs, 4 runs: from 27 s (at most 128 atoms, 1 face) to 7.0 min (at most 128 atoms, 14 faces) on 16 vCPUs, summing to 15 min.", "r²SCAN relaxation in a fixed cell, 6 runs (cell with vacuum): from 9 s (20 atoms, 12 k-points, 6 steps) to 56 s (100 atoms, 6 k-points, 5 steps) on 16 vCPUs (AMD EPYC), summing to 3.4 min.", "r²SCAN single point, 5 runs (cell with vacuum): from 14 s (40 atoms, 16 k-points) to 48 s (100 atoms, 8 k-points) on 16 vCPUs (AMD EPYC), summing to 2.2 min.", "r²SCAN single point, 7 runs: from 7 s (20 atoms, 9 k-points, cell with vacuum) to 31 s (60 atoms, 3 k-points, cell with vacuum) on 4 vCPUs (AMD EPYC), summing to 1.9 min.", "r²SCAN single point with band energies, 3 runs (cell with vacuum): from 29 s (40 atoms, 16 k-points, bands at 28 k-points) to 96 s (100 atoms, 8 k-points, bands at 18 k-points) on 16 vCPUs (AMD EPYC), summing to 3.3 min.", "r²SCAN single point with band energies, 2 runs (20 atoms, bands at 1 k-point): 11 s (24 k-points) and 13 s (36 k-points) on 4 vCPUs (AMD EPYC).", "HSE06 single point (20 atoms, 36 k-points): 23 s on 16 vCPUs (AMD EPYC).", "HSE06 single point, 3 runs (cell with vacuum): from 20 s (20 atoms, 9 k-points) to 63 s (60 atoms, 3 k-points) on 16 vCPUs (AMD EPYC), summing to 2.3 min.", "Together these used 7.1 vCPU-hours.", "These runs were for 3 cuts of its faces together."]}}